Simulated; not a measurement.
{"formula": "ScHf3N", "space_group": "Pmn2_1", "property": "orbital make-up of the electronic states", "method": {"name": "r²SCAN, with Löwdin's projections of the states", "program": "our DFT code", "known_error": "In our tests on 61 crystals, our DFT code and VASP agreed within 0.05 eV on a centre and 1 point on a share nine times in ten, but another choice of orbitals often changes a share by 10 to 60% of itself, and typically moves a centre by 0.1 eV, or by 0.3 for an early metal's d and 0.7 for a metal's p."}, "notes": ["Our DFT code projects the states on free atoms' orbitals, made orthogonal by Löwdin's method, and our own script averages over energy, so counts and shares are approximate.", "A shell's centre is the mean energy of the middle 80% of its filled states, over all its element's atoms, and its marks are the means around their 10% and 90% points. Its count includes its share of the bonds, so a formally empty shell has one too.", "What a shell has below the lowest energy that is counted, as in the 2s bands of N, O and F, is left out, so its count can be short.", "Energies are from the Fermi level, and states are counted down to −12 eV. A shell may have gaps between its marks, so its centre is a mean and needn't be a level. Weight in a distant band can pull a mark far out, and the centre too.", "Densities of states are of both spins, and are converged to about 5%, except beside narrow peaks and in dips. Those at the Fermi level are averaged over about 0.1 eV, so beside a steep edge they take in its tail.", "The rest of the states lies in shells that aren't named, such as most elements' outer s, or in no orbital, as between the atoms. Most metals' empty p shells aren't projected on, so their neighbours' counts and shares take in part of that weight.", "The d shell of Sc is wide enough to take in part of the neighbours' states, so its weight in the filled states and at the Fermi level can be too high.", "These states are calculated without spin–orbit coupling, which would split Hf 5d."], "structure": {"cell": {"a": 6.445, "b": 5.637, "c": 5.139}, "sites": [["Sc", "2a", 0, 0.1745, 0], ["Hf", "2a", 0, 0.8295, 0.5007], ["Hf", "4b", 0.2487, 0.3516, 0.5099], ["N", "2a", 0, 0.5098, 0.7538]], "relaxed_in": "r²SCAN", "starting_structure": "a calculated one from the Alexandria database"}, "values": {"filled_shells": {"Sc 3d": {"electrons_per_atom": 1.7, "centre_eV": -1.14, "lower_mark_eV": -3.8, "upper_mark_eV": -0.2}, "Hf 5d": {"electrons_per_atom": 2.9, "centre_eV": -1.58, "lower_mark_eV": -5.0, "upper_mark_eV": -0.3}, "N 2p": {"electrons_per_atom": 4.1, "centre_eV": -4.86, "lower_mark_eV": -5.9, "upper_mark_eV": -2.5}}, "states_at_the_fermi_level_per_eV_per_atom": 0.68, "mean_states_per_eV_per_atom_in_ranges_from_the_fermi_level": {"−1.5 to 0 eV": 1.01, "−0.3 to 0 eV": 0.79, "0 to 0.3 eV": 0.57, "0 to 1.5 eV": 0.62}, "shares_at_the_fermi_level_percent": {"Hf 5d": 63, "Sc 3d": 21, "N 2p": 2, "the rest": 14}, "states_at_the_fermi_level_per_eV_per_atom_of_its_element": {"Sc 3d": 0.71, "Hf 5d": 0.72, "N 2p": 0.065}}, "ground_state": {"method": "r²SCAN", "program": "our DFT code", "energy_above_hull_meV_per_atom": 73, "magnetic_order": "none"}, "notes_on_the_results": {"notes": ["Within 1.5 eV of the Fermi level the density of states, per eV and atom and averaged over about 0.1 eV, is highest (1.46) at −0.75 eV. It stays above half of that from −1.03 to −0.08 eV. Within 1.5 eV of the Fermi level it is lowest (0.40) at +0.45 eV."]}, "run_times": {"this_property": ["Our DFT code, r²SCAN single point with density of states (10 atoms, 294 k-points, 1,560-point k-mesh for the density of states): 78 s on 16 vCPUs (AMD EPYC)."]}}